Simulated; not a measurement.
{"material": "Tl on InAs(110)", "family": "semiconductors under one contact", "design": {"semiconductor": "InAs", "face": "(110)", "contact": "Tl"}, "name": "Tl on InAs(110)", "semiconductor": "InAs", "semiconductor_face": "(110)", "contact": "Tl", "contact_structure": "hcp", "contact_space_group": "P6_3/mmc", "spin": "none, so any magnetic order is left out", "terminating_element": null, "segregated_element": null, "method": "Periodic cells of alternating semiconductor and contact, each with two interfaces and its own orientation of the contact, which takes the strain. The learned potential PET-MAD chose each cell's endings and arrangement. Our DFT code then relaxed all but the semiconductor's middle in r²SCAN (PAW, 480 eV). A barrier joins r²SCAN's Fermi level to the bulk's HSE06 band edges through the electrostatic potential in that middle, with spin–orbit coupling in the valence edge. It and the interface energy are means of the cell's two interfaces. The interface energy is against the bulk semiconductor and the strained contact, whose strain energy is the learned potential's, at the chemical potentials given, which are in the middle of any range that is left free, and against the pure element for any added atoms. That with no reservoir has each cell at the potentials that favour it least, of those that the two crystals allow. A relaxation has settled once its forces are under 0.12 eV/Å and the next step promises under 0.03 eV, or once they are under 0.35 eV/Å and two steps have gained under 0.03 eV.", "check_against_measurements": {"summary": "The calculated electron barriers were compared with 84 published values, for cleanly laid metals and a few silicides on 16 semiconductors, and their difference between two semiconductors under one contact was 0.42 eV off (root mean square), or 0.38 eV without two partly finished cases. Diamond, SiC, GaN and ZnO were then set aside, as their barriers had been 0.6 to 1.2 eV off in separate checks of changing the contact, and on the other eleven it was 0.30 eV off, against 0.58 eV for predicting none, with barriers that were 0.16 eV too low on average, and nearly 0.4 eV on ZnS, ZnTe and CdTe. The difference between two contacts on one III–V crystal was worse than predicting none, and so was that between two nitrides or other such compounds on Si or Ge. On Ge, counting a later comparison, six of the seven contacts that were calculated under 0.35 eV measure 0.49 to 0.60. The ordered alloys, InAs, GaSb, AlSb, AlP, BP, BAs, BeTe, CdSe, the polar faces of CdS, compound contacts on any of these but Si and Ge, hole barriers, interface energies and the effect of changing the face are unchecked.", "properties": {"electron barrier": {"bar": "missed, with an error in a change of 0.42 eV, against a bar of 0.40 and 1.50 for predicting no change, once two partly finished cases are counted", "least_change_taken_as_resolved": "0.45 eV"}}, "failed": {"a barrier's change between two contacts on one III–V crystal": "an error in a change of 0.22 eV, against a bar of 0.40 and 0.17 for predicting no change", "a barrier's change between two nitrides or other such compounds on Si or Ge": "an error in a change of 0.36 eV, against a bar of 0.40 and 0.26 for predicting no change"}}, "notes": ["arsenic's chemical potential is against its layers as r²SCAN relaxed them, which lie much further apart than in grey arsenic", "every interface is clean and at 0 K; the search lets the outer 3 to 4 Å of each crystal mix, which for a reactive metal can take up most or all of the contact, as that may be only 11 Å thick", "the search is short and can miss the lowest arrangement, and the barriers have no image lowering or band bending", "the k-mesh is shifted to leave out the zone's centre, so states at a band's very edge aren't sampled; a negative barrier means that the Fermi level lies in the band, and its size is rough", "VASP supplied the band edges' small steps from the k-mesh to the true extrema, and the spin–orbit shift"], "caution": "Some of these results are doubtful; see the notes after them.", "electron_barrier_eV": -0.3, "hole_barrier_eV": 0.55, "hse06_band_gap_eV": 0.25, "interface_energy_J_per_m2": 0.52, "interface_energy_with_no_reservoir_J_per_m2": 0.52, "values_are": "means over the cells", "cells_without_a_result": 0, "barrier_standard_error_eV": 0.08, "barrier_standard_error_is": "from the 0.14 eV by which such a contact's cells usually scatter", "chemical_potentials_against_the_elements_eV": {"In": -0.39, "As": -0.39, "Tl": 0.0}, "cells": [{"contact_face": "(10-11)", "contact_strains_percent": [-2.2, -3.9], "area_angstrom2": 105.5, "formula": "As48In48Tl50", "electron_barrier_eV": -0.31, "hole_barrier_eV": 0.56, "interface_energy_J_per_m2": 0.5, "k_mesh": [4, 4, 1], "largest_force_eV_per_angstrom": 0.048, "relaxation_settled": true, "thickest_mixed_layer_angstrom": 0.0, "contact_atoms": 50, "contact_atoms_over_3.6_angstrom_from_the_semiconductors": 30, "structure_from_the_learned_potential": {"lattice_angstrom": [[8.638, 6.108, 0.0], [-8.638, 6.108, 0.0], [-0.192, 3.754, 40.311]], "species": ["Tl", "Tl", "Tl", "Tl", "Tl", "Tl", "Tl", "Tl", "Tl", "Tl", "Tl", "Tl", "Tl", "Tl", "Tl", "Tl", "Tl", "Tl", "Tl", "Tl", "As", "As", "As", "As", "In", "In", "In", "In", "In", "As", "In", "As", "In", "As", "As", "In", "As", "As", "As", "As", "In", "In", "In", "In", "In", "As", "In", "As", "In", "As", "In", "As", "In", "As", "In", "As", "In", "As", "In", "As", "In", "As", "In", "As", "In", "As", "In", "As", "In", "As", "In", "As", "In", "As", "In", "As", "In", "As", "In", "As", "In", "As", "In", "As", "In", "As", "In", "As", "In", "As", "In", "As", "In", "In", "In", "In", "As", "As", "As", "As", "As", "As", "As", "In", "As", "In", "In", "In", "In", "In", "In", "In", "As", "As", "As", "As", "Tl", "Tl", "Tl", "Tl", "Tl", "Tl", "Tl", "Tl", "Tl", "Tl", "Tl", "Tl", "Tl", "Tl", "Tl", "Tl", "Tl", "Tl", "Tl", "Tl", "Tl", "Tl", "Tl", "Tl", "Tl", "Tl", "Tl", "Tl", "Tl", "Tl"], "cartesian_positions_angstrom": [[0.315, 5.993, -18.006], [3.768, 5.977, -17.999], [-3.153, 5.955, -17.973], [7.243, 5.953, -17.959], [-6.595, 5.962, -17.913], [2.057, 3.418, -16.62], [-1.447, 3.368, -16.612], [-3.07, 9.43, -16.629], [3.721, 9.392, -16.536], [0.356, 9.381, -16.524], [5.473, 6.828, -15.1], [-1.393, 6.802, -15.069], [-4.856, 6.919, -15.114], [2.032, 6.772, -14.976], [0.304, 0.826, -15.118], [3.764, 3.935, -13.8], [0.364, 3.903, -13.749], [-3.03, 4.01, -13.762], [-1.5, 10.17, -13.732], [2.087, 10.267, -13.617], [2.17, 1.715, -12.072], [-2.136, 1.663, -12.054], [-2.154, 7.75, -12.043], [2.178, 7.745, -11.998], [-4.341, 6.189, -11.848], [0.037, 0.078, -11.863], [4.351, 6.214, -11.764], [0.006, 6.226, -11.727], [2.174, 3.028, -9.744], [-4.314, 4.596, -9.729], [-2.17, 3.032, -9.746], [0.012, 10.71, -9.734], [-2.132, 9.144, -9.745], [4.339, 4.564, -9.708], [0.004, 4.555, -9.693], [2.166, 9.166, -9.715], [-6.473, 7.635, -7.572], [6.479, 7.638, -7.574], [-2.151, 7.638, -7.575], [2.164, 7.633, -7.57], [0.002, 6.113, -7.532], [-4.314, 6.116, -7.538], [4.325, 6.111, -7.536], [8.64, 6.117, -7.539], [-2.16, 9.162, -5.399], [-4.319, 4.581, -5.399], [2.16, 3.054, -5.399], [0.0, 10.689, -5.399], [2.16, 9.162, -5.399], [0.0, 4.581, -5.399], [-2.16, 3.054, -5.399], [4.319, 4.581, -5.399], [-8.638, 6.108, -3.239], [-2.16, 7.635, -3.239], [4.319, 6.108, -3.239], [2.16, 1.527, -3.239], [-4.319, 6.108, -3.239], [2.16, 7.635, -3.239], [0.0, 6.108, -3.239], [-2.16, 1.527, -3.239], [2.16, 3.054, -1.08], [0.0, 10.689, -1.08], [-2.16, 3.054, -1.08], [4.319, 4.581, -1.08], [-2.16, 9.162, -1.08], [-4.319, 4.581, -1.08], [2.16, 9.162, -1.08], [0.0, 4.581, -1.08], [4.319, 6.108, 1.08], [-6.478, 7.635, 1.08], [0.0, 6.108, 1.08], [-2.16, 1.527, 1.08], [-8.638, 6.108, 1.08], [-2.16, 7.635, 1.08], [-4.319, 6.108, 1.08], [2.16, 7.635, 1.08], [-2.16, 3.054, 3.239], [4.319, 4.581, 3.239], [2.16, 9.162, 3.239], [0.0, 4.581, 3.239], [2.16, 3.054, 3.239], [0.0, 10.689, 3.239], [-2.16, 9.162, 3.239], [-4.319, 4.581, 3.239], [0.0, 6.108, 5.399], [-2.16, 1.527, 5.399], [-4.319, 6.108, 5.399], [2.16, 7.635, 5.399], [4.319, 6.108, 5.399], [-6.478, 7.635, 5.399], [0.0, 0.0, 5.399], [-2.16, 7.635, 5.399], [2.154, 9.176, 7.527], [-2.162, 3.071, 7.525], [-2.164, 9.176, 7.528], [2.158, 3.07, 7.525], [0.0, 4.593, 7.585], [-4.322, 4.589, 7.581], [4.317, 4.594, 7.583], [-0.005, 10.698, 7.58], [-6.481, 7.632, 9.689], [6.468, 7.638, 9.693], [-2.164, 7.637, 9.7], [-0.007, 6.104, 9.761], [2.153, 7.639, 9.701], [8.627, 6.097, 9.754], [4.31, 6.1, 9.76], [-4.321, 6.093, 9.758], [2.139, 9.306, 11.732], [-2.161, 9.299, 11.735], [-2.151, 3.166, 11.753], [2.151, 3.173, 11.737], [-0.002, 4.724, 12.065], [4.325, 4.719, 12.066], [-4.332, 4.712, 12.065], [-0.009, 10.855, 12.071], [0.085, 1.358, 13.595], [-5.015, 7.312, 13.698], [5.246, 7.272, 13.779], [-1.631, 7.31, 13.941], [1.846, 7.326, 13.967], [-6.806, 4.72, 15.092], [7.033, 4.706, 15.099], [-3.331, 4.693, 15.138], [3.536, 4.702, 15.125], [0.105, 4.772, 15.134], [-1.556, 2.042, 16.652], [1.816, 2.019, 16.634], [0.101, 8.249, 16.66], [-3.408, 8.205, 16.659], [3.63, 8.224, 16.656], [-8.517, 5.488, 18.043], [-5.05, 5.527, 18.065], [5.284, 5.543, 18.055], [-1.605, 5.589, 18.108], [1.834, 5.6, 18.093], [3.558, 2.891, 19.482], [0.134, 2.904, 19.482], [-1.62, 8.972, 19.477], [1.852, 8.971, 19.469], [-3.318, 2.87, 19.477], [3.594, 6.276, 20.926], [0.122, 6.281, 20.956], [-1.574, 0.19, 20.876], [-6.799, 6.328, 20.884], [-3.367, 6.295, 20.933]]}, "structure_relaxed_in_r2scan": {"lattice_angstrom": [[8.638, 6.108, 0.0], [-8.638, 6.108, 0.0], [-0.215, 4.338, 40.076]], "species": ["Tl", "Tl", "Tl", "Tl", "Tl", "Tl", "Tl", "Tl", "Tl", "Tl", "Tl", "Tl", "Tl", "Tl", "Tl", "Tl", "Tl", "Tl", "Tl", "Tl", "As", "As", "As", "As", "In", "In", "In", "In", "In", "As", "In", "As", "In", "As", "As", "In", "As", "As", "As", "As", "In", "In", "In", "In", "In", "As", "In", "As", "In", "As", "In", "As", "In", "As", "In", "As", "In", "As", "In", "As", "In", "As", "In", "As", "In", "As", "In", "As", "In", "As", "In", "As", "In", "As", "In", "As", "In", "As", "In", "As", "In", "As", "In", "As", "In", "As", "In", "As", "In", "As", "In", "As", "In", "In", "In", "In", "As", "As", "As", "As", "As", "As", "As", "In", "As", "In", "In", "In", "In", "In", "In", "In", "As", "As", "As", "As", "Tl", "Tl", "Tl", "Tl", "Tl", "Tl", "Tl", "Tl", "Tl", "Tl", "Tl", "Tl", "Tl", "Tl", "Tl", "Tl", "Tl", "Tl", "Tl", "Tl", "Tl", "Tl", "Tl", "Tl", "Tl", "Tl", "Tl", "Tl", "Tl", "Tl"], "cartesian_positions_angstrom": [[0.316, 5.864, -18.042], [3.782, 5.837, -18.04], [-3.127, 5.807, -18.056], [7.242, 5.818, -18.065], [-6.593, 5.817, -18.08], [2.035, 3.464, -16.585], [-1.397, 3.41, -16.552], [-3.11, 9.497, -16.518], [3.739, 9.538, -16.441], [0.328, 9.542, -16.413], [5.497, 6.886, -15.146], [-1.404, 6.889, -15.094], [-4.878, 6.865, -15.225], [2.039, 6.922, -15.041], [0.335, 0.762, -15.231], [3.664, 3.974, -13.818], [0.347, 3.88, -13.734], [-2.966, 4.08, -13.754], [-1.629, 10.238, -13.643], [2.088, 10.307, -13.537], [2.157, 1.732, -12.121], [-2.122, 1.688, -12.076], [-2.18, 7.76, -12.037], [2.182, 7.744, -11.982], [-4.369, 6.158, -11.89], [0.04, 0.056, -11.879], [4.378, 6.218, -11.795], [-0.01, 6.258, -11.724], [2.17, 3.019, -9.78], [-4.316, 4.603, -9.718], [-2.174, 3.032, -9.766], [0.005, 10.709, -9.712], [-2.144, 9.145, -9.747], [4.328, 4.574, -9.71], [0.003, 4.561, -9.696], [2.165, 9.167, -9.711], [-6.475, 7.648, -7.576], [6.478, 7.646, -7.573], [-2.156, 7.641, -7.566], [2.163, 7.632, -7.559], [-0.0, 6.11, -7.549], [-4.318, 6.115, -7.551], [4.326, 6.108, -7.553], [8.641, 6.12, -7.55], [-2.16, 9.162, -5.399], [-4.319, 4.581, -5.399], [2.16, 3.054, -5.399], [0.0, 10.689, -5.399], [2.16, 9.162, -5.399], [0.0, 4.581, -5.399], [-2.16, 3.054, -5.399], [4.319, 4.581, -5.399], [-8.638, 6.108, -3.239], [-2.16, 7.635, -3.239], [4.319, 6.108, -3.239], [2.16, 1.527, -3.239], [-4.319, 6.108, -3.239], [2.16, 7.635, -3.239], [0.0, 6.108, -3.239], [-2.16, 1.527, -3.239], [2.16, 3.054, -1.08], [0.0, 10.689, -1.08], [-2.16, 3.054, -1.08], [4.319, 4.581, -1.08], [-2.16, 9.162, -1.08], [-4.319, 4.581, -1.08], [2.16, 9.162, -1.08], [0.0, 4.581, -1.08], [4.319, 6.108, 1.08], [-6.478, 7.635, 1.08], [0.0, 6.108, 1.08], [-2.16, 1.527, 1.08], [-8.638, 6.108, 1.08], [-2.16, 7.635, 1.08], [-4.319, 6.108, 1.08], [2.16, 7.635, 1.08], [-2.16, 3.054, 3.239], [4.319, 4.581, 3.239], [2.16, 9.162, 3.239], [0.0, 4.581, 3.239], [2.16, 3.054, 3.239], [0.0, 10.689, 3.239], [-2.16, 9.162, 3.239], [-4.319, 4.581, 3.239], [0.0, 6.108, 5.399], [-2.16, 1.527, 5.399], [-4.319, 6.108, 5.399], [2.16, 7.635, 5.399], [4.319, 6.108, 5.399], [-6.478, 7.635, 5.399], [0.0, 0.0, 5.399], [-2.16, 7.635, 5.399], [2.159, 9.158, 7.563], [-2.162, 3.061, 7.548], [-2.164, 9.16, 7.56], [2.157, 3.066, 7.542], [-0.003, 4.596, 7.588], [-4.32, 4.588, 7.575], [4.317, 4.592, 7.58], [-0.002, 10.687, 7.568], [-6.475, 7.606, 9.668], [6.465, 7.623, 9.689], [-2.156, 7.652, 9.732], [-0.001, 6.106, 9.78], [2.153, 7.653, 9.737], [8.625, 6.074, 9.758], [4.295, 6.087, 9.778], [-4.294, 6.079, 9.772], [2.162, 9.238, 11.884], [-2.177, 9.228, 11.883], [-2.143, 3.12, 11.797], [2.141, 3.156, 11.723], [-0.005, 4.704, 12.083], [4.307, 4.698, 12.078], [-4.313, 4.698, 12.07], [-0.006, 10.822, 12.063], [0.096, 1.221, 13.494], [-5.022, 7.212, 13.632], [5.275, 7.149, 13.77], [-1.651, 7.092, 13.944], [1.856, 7.1, 13.957], [-6.824, 4.617, 15.116], [7.064, 4.593, 15.114], [-3.41, 4.602, 15.222], [3.606, 4.62, 15.235], [0.097, 4.624, 15.199], [-1.554, 1.867, 16.539], [1.788, 1.824, 16.514], [0.105, 8.162, 16.64], [-3.448, 8.054, 16.597], [3.6, 8.093, 16.629], [-8.53, 5.452, 18.095], [-5.088, 5.515, 18.176], [5.296, 5.554, 18.162], [-1.628, 5.585, 18.14], [1.823, 5.59, 18.137], [3.524, 2.912, 19.292], [0.113, 2.893, 19.289], [-1.652, 9.01, 19.331], [1.855, 9.012, 19.402], [-3.311, 2.916, 19.283], [3.596, 6.599, 20.922], [0.098, 6.593, 20.886], [-1.586, 0.536, 20.936], [-6.823, 6.659, 20.95], [-3.394, 6.628, 20.961]]}}, {"contact_face": "(10-10)", "contact_strains_percent": [5.8, -5.1], "area_angstrom2": 79.1, "formula": "As36In36Tl32", "electron_barrier_eV": -0.33, "hole_barrier_eV": 0.58, "interface_energy_J_per_m2": 0.5, "k_mesh": [4, 4, 1], "largest_force_eV_per_angstrom": 0.054, "relaxation_settled": true, "thickest_mixed_layer_angstrom": 0.0, "contact_atoms": 32, "contact_atoms_over_3.6_angstrom_from_the_semiconductors": 18, "structure_from_the_learned_potential": {"lattice_angstrom": [[4.319, 6.108, 0.0], [-8.638, 6.108, 0.0], [-3.827, 0.77, 38.333]], "species": ["Tl", "Tl", "Tl", "Tl", "Tl", "Tl", "Tl", "Tl", "Tl", "Tl", "Tl", "Tl", "As", "As", "As", "In", "In", "In", "In", "In", "In", "As", "As", "As", "As", "As", "As", "In", "In", "In", "In", "As", "In", "As", "In", "As", "In", "As", "In", "As", "In", "As", "In", "As", "In", "As", "In", "As", "In", "As", "In", "As", "In", "As", "In", "As", "In", "As", "In", "As", "In", "As", "In", "As", "In", "As", "In", "In", "In", "As", "As", "As", "As", "As", "As", "In", "In", "In", "In", "In", "In", "As", "As", "As", "Tl", "Tl", "Tl", "Tl", "Tl", "Tl", "Tl", "Tl", "Tl", "Tl", "Tl", "Tl", "Tl", "Tl", "Tl", "Tl", "Tl", "Tl", "Tl", "Tl"], "cartesian_positions_angstrom": [[-1.34, 4.17, -16.934], [1.859, 7.191, -15.211], [-3.456, 10.3, -16.813], [-4.621, 7.245, -15.292], [1.946, 4.124, -16.96], [-0.238, 10.183, -16.822], [-1.38, 7.31, -15.172], [0.767, 1.262, -15.197], [0.122, 4.266, -14.024], [-5.356, 10.146, -13.824], [-2.065, 10.405, -13.612], [-3.037, 4.106, -13.746], [-2.151, 7.748, -12.049], [-2.151, 1.669, -12.044], [-6.449, 7.787, -12.071], [0.017, 0.116, -11.814], [-4.319, 6.213, -11.752], [0.023, 6.246, -11.72], [-2.157, 9.142, -9.75], [-6.46, 9.15, -9.759], [-2.15, 3.037, -9.741], [-4.303, 10.703, -9.727], [0.012, 4.568, -9.698], [-4.312, 4.57, -9.696], [-2.155, 7.64, -7.578], [-6.472, 7.648, -7.583], [2.165, 7.637, -7.573], [0.005, 6.116, -7.533], [-4.31, 12.225, -7.538], [-4.318, 6.121, -7.53], [-2.16, 9.162, -5.399], [-4.319, 4.581, -5.399], [-6.478, 9.162, -5.399], [-4.319, 10.689, -5.399], [-2.16, 3.054, -5.399], [0.0, 4.581, -5.399], [-4.319, 6.108, -3.239], [-2.16, 7.635, -3.239], [-8.638, 6.108, -3.239], [-6.478, 7.635, -3.239], [0.0, 6.108, -3.239], [-2.16, 1.527, -3.239], [-2.16, 9.162, -1.08], [-4.319, 4.581, -1.08], [-6.478, 9.162, -1.08], [-4.319, 10.689, -1.08], [-2.16, 3.054, -1.08], [0.0, 4.581, -1.08], [-4.319, 6.108, 1.08], [-2.16, 7.635, 1.08], [-8.638, 6.108, 1.08], [-6.478, 7.635, 1.08], [0.0, 6.108, 1.08], [-2.16, 1.527, 1.08], [-2.16, 9.162, 3.239], [-4.319, 4.581, 3.239], [-6.478, 9.162, 3.239], [-4.319, 10.689, 3.239], [-2.16, 3.054, 3.239], [0.0, 4.581, 3.239], [-4.319, 6.108, 5.399], [-2.16, 7.635, 5.399], [-8.638, 6.108, 5.399], [-6.478, 7.635, 5.399], [0.0, 6.108, 5.399], [-2.16, 1.527, 5.399], [-2.166, 3.07, 7.526], [-2.162, 9.179, 7.526], [2.153, 3.065, 7.533], [-4.324, 10.695, 7.579], [-4.322, 4.597, 7.584], [-0.006, 4.591, 7.58], [2.148, 7.623, 9.687], [-6.49, 7.639, 9.708], [-2.163, 7.648, 9.705], [-4.325, 12.204, 9.749], [-4.327, 6.111, 9.752], [-0.016, 6.087, 9.756], [2.148, 3.184, 11.751], [-2.167, 3.175, 11.719], [-2.178, 9.309, 11.754], [-4.306, 4.725, 12.054], [-4.348, 10.84, 12.052], [-0.018, 4.721, 12.063], [-1.12, 1.106, 13.81], [-0.089, 7.374, 13.624], [-3.401, 7.225, 13.787], [-6.579, 7.375, 14.101], [-0.704, 10.604, 15.174], [1.461, 4.501, 15.212], [1.332, 7.603, 16.85], [-5.108, 7.678, 16.982], [-1.756, 4.425, 15.201], [-1.877, 7.552, 16.864], [-3.926, 10.594, 15.171], [-8.399, 7.709, 16.94], [-6.663, 4.715, 18.41], [-1.443, 1.758, 19.982], [-3.576, 7.846, 19.93], [-0.155, 4.734, 18.375], [-5.568, 10.85, 18.436], [-0.348, 7.89, 19.934], [-6.832, 7.909, 19.998], [-3.411, 4.654, 18.331]]}, "structure_relaxed_in_r2scan": {"lattice_angstrom": [[4.319, 6.108, 0.0], [-8.638, 6.108, 0.0], [-3.853, 0.793, 38.377]], "species": ["Tl", "Tl", "Tl", "Tl", "Tl", "Tl", "Tl", "Tl", "Tl", "Tl", "Tl", "Tl", "As", "As", "As", "In", "In", "In", "In", "In", "In", "As", "As", "As", "As", "As", "As", "In", "In", "In", "In", "As", "In", "As", "In", "As", "In", "As", "In", "As", "In", "As", "In", "As", "In", "As", "In", "As", "In", "As", "In", "As", "In", "As", "In", "As", "In", "As", "In", "As", "In", "As", "In", "As", "In", "As", "In", "In", "In", "As", "As", "As", "As", "As", "As", "In", "In", "In", "In", "In", "In", "As", "As", "As", "Tl", "Tl", "Tl", "Tl", "Tl", "Tl", "Tl", "Tl", "Tl", "Tl", "Tl", "Tl", "Tl", "Tl", "Tl", "Tl", "Tl", "Tl", "Tl", "Tl"], "cartesian_positions_angstrom": [[-1.314, 4.033, -16.955], [1.854, 7.269, -15.126], [-3.413, 10.175, -16.86], [-4.642, 7.258, -15.334], [1.966, 4.086, -16.972], [-0.22, 10.173, -16.875], [-1.431, 7.274, -15.17], [0.781, 1.19, -15.171], [0.053, 4.236, -14.035], [-5.454, 10.221, -13.862], [-2.122, 10.376, -13.628], [-3.099, 4.184, -13.846], [-2.151, 7.767, -12.025], [-2.14, 1.689, -12.036], [-6.445, 7.813, -12.083], [0.032, 0.133, -11.802], [-4.326, 6.215, -11.796], [0.027, 6.273, -11.732], [-2.138, 9.154, -9.747], [-6.451, 9.147, -9.77], [-2.151, 3.052, -9.748], [-4.295, 10.71, -9.712], [0.02, 4.58, -9.701], [-4.306, 4.598, -9.691], [-2.151, 7.645, -7.564], [-6.47, 7.653, -7.572], [2.168, 7.646, -7.567], [0.008, 6.114, -7.551], [-4.31, 12.227, -7.551], [-4.314, 6.122, -7.542], [-2.16, 9.162, -5.399], [-4.319, 4.581, -5.399], [-6.478, 9.162, -5.399], [-4.319, 10.689, -5.399], [-2.16, 3.054, -5.399], [0.0, 4.581, -5.399], [-4.319, 6.108, -3.239], [-2.16, 7.635, -3.239], [-8.638, 6.108, -3.239], [-6.478, 7.635, -3.239], [0.0, 6.108, -3.239], [-2.16, 1.527, -3.239], [-2.16, 9.162, -1.08], [-4.319, 4.581, -1.08], [-6.478, 9.162, -1.08], [-4.319, 10.689, -1.08], [-2.16, 3.054, -1.08], [0.0, 4.581, -1.08], [-4.319, 6.108, 1.08], [-2.16, 7.635, 1.08], [-8.638, 6.108, 1.08], [-6.478, 7.635, 1.08], [0.0, 6.108, 1.08], [-2.16, 1.527, 1.08], [-2.16, 9.162, 3.239], [-4.319, 4.581, 3.239], [-6.478, 9.162, 3.239], [-4.319, 10.689, 3.239], [-2.16, 3.054, 3.239], [0.0, 4.581, 3.239], [-4.319, 6.108, 5.399], [-2.16, 7.635, 5.399], [-8.638, 6.108, 5.399], [-6.478, 7.635, 5.399], [0.0, 6.108, 5.399], [-2.16, 1.527, 5.399], [-2.168, 3.066, 7.544], [-2.167, 9.178, 7.543], [2.152, 3.063, 7.552], [-4.326, 10.704, 7.567], [-4.325, 4.599, 7.568], [-0.007, 4.591, 7.558], [2.149, 7.647, 9.693], [-6.49, 7.657, 9.721], [-2.16, 7.65, 9.697], [-4.325, 12.218, 9.748], [-4.329, 6.114, 9.75], [-0.002, 6.09, 9.746], [2.134, 3.215, 11.784], [-2.211, 3.163, 11.791], [-2.184, 9.329, 11.747], [-4.333, 4.752, 12.044], [-4.35, 10.857, 12.036], [-0.042, 4.729, 12.029], [-1.054, 1.107, 13.846], [-0.067, 7.317, 13.61], [-3.394, 7.22, 13.815], [-6.539, 7.322, 14.102], [-0.687, 10.553, 15.17], [1.456, 4.507, 15.215], [1.307, 7.637, 16.864], [-5.097, 7.602, 16.976], [-1.752, 4.454, 15.206], [-1.867, 7.596, 16.871], [-3.927, 10.567, 15.159], [-8.404, 7.701, 16.932], [-6.688, 4.682, 18.389], [-1.474, 1.772, 20.007], [-3.583, 7.837, 19.988], [-0.138, 4.694, 18.355], [-5.563, 10.794, 18.403], [-0.351, 7.808, 19.986], [-6.851, 7.84, 19.974], [-3.427, 4.676, 18.353]]}}, {"contact_face": "(0001)", "contact_strains_percent": [-0.2, -2.2], "area_angstrom2": 105.5, "formula": "As52In52Tl60", "electron_barrier_eV": -0.27, "hole_barrier_eV": 0.52, "interface_energy_J_per_m2": 0.57, "k_mesh": [4, 2, 1], "largest_force_eV_per_angstrom": 0.035, "relaxation_settled": true, "thickest_mixed_layer_angstrom": 0.0, "contact_atoms": 60, "contact_atoms_over_3.6_angstrom_from_the_semiconductors": 40, "structure_from_the_learned_potential": {"lattice_angstrom": [[0.0, 6.108, 0.0], [-17.276, 0.0, 0.0], [-2.264, 0.125, 45.561]], "species": ["Tl", "Tl", "Tl", "Tl", "Tl", "Tl", "Tl", "Tl", "Tl", "Tl", "Tl", "Tl", "Tl", "Tl", "Tl", "Tl", "Tl", "Tl", "Tl", "Tl", "As", "As", "As", "As", "In", "In", "In", "In", "In", "In", "In", "As", "As", "As", "As", "In", "As", "As", "As", "As", "In", "In", "In", "In", "As", "As", "As", "As", "In", "In", "In", "In", "In", "As", "In", "As", "In", "As", "In", "As", "In", "As", "In", "As", "In", "As", "In", "As", "In", "As", "In", "As", "In", "As", "In", "As", "In", "As", "In", "As", "In", "As", "In", "As", "In", "As", "In", "As", "In", "As", "In", "As", "In", "As", "In", "As", "In", "As", "In", "As", "In", "In", "In", "In", "As", "As", "As", "As", "In", "In", "In", "As", "As", "As", "In", "As", "In", "In", "In", "In", "As", "As", "As", "As", "Tl", "Tl", "Tl", "Tl", "Tl", "Tl", "Tl", "Tl", "Tl", "Tl", "Tl", "Tl", "Tl", "Tl", "Tl", "Tl", "Tl", "Tl", "Tl", "Tl", "Tl", "Tl", "Tl", "Tl", "Tl", "Tl", "Tl", "Tl", "Tl", "Tl", "Tl", "Tl", "Tl", "Tl", "Tl", "Tl", "Tl", "Tl", "Tl", "Tl"], "cartesian_positions_angstrom": [[-10.494, 2.959, -19.869], [-7.119, 3.123, -19.89], [-13.916, 3.264, -19.886], [-3.628, 3.401, -19.864], [-0.15, 3.467, -19.831], [-1.848, 0.595, -19.174], [-5.257, 0.397, -19.171], [-15.754, 0.532, -19.209], [-12.301, 0.175, -19.06], [-8.758, 0.018, -19.004], [-12.198, 3.562, -16.99], [-5.412, 3.867, -17.058], [-8.811, 3.319, -16.92], [-15.652, 4.093, -17.052], [-1.91, 4.194, -16.999], [-10.555, 0.452, -15.962], [-6.99, 0.603, -16.042], [-3.625, 0.993, -16.041], [-14.025, 0.816, -16.098], [-0.141, 1.092, -15.909], [0.013, 4.671, -14.177], [-4.282, 4.708, -14.177], [-12.957, 4.735, -14.155], [-8.619, 4.741, -14.135], [-2.152, 3.079, -13.966], [-15.078, 3.081, -14.011], [-6.469, 3.111, -14.02], [-10.784, 3.124, -14.006], [-4.313, 6.085, -11.887], [0.018, 6.065, -11.896], [-12.947, 6.104, -11.866], [-2.141, 1.496, -11.864], [-15.113, 1.517, -11.881], [-10.791, 1.541, -11.881], [-6.456, 1.536, -11.887], [-8.626, 0.016, -11.853], [-4.309, 4.578, -9.722], [-12.952, 4.58, -9.716], [0.008, 4.574, -9.721], [-8.628, 4.584, -9.715], [-2.152, 3.05, -9.699], [-15.111, 3.052, -9.702], [-6.469, 3.06, -9.7], [-10.791, 3.065, -9.694], [-15.112, 1.52, -7.558], [-2.155, 1.518, -7.556], [-10.793, 1.522, -7.559], [-6.474, 1.522, -7.56], [0.004, 6.106, -7.551], [-4.316, 6.107, -7.55], [-12.954, 6.11, -7.546], [-8.634, 6.112, -7.544], [-10.797, 3.054, -5.399], [-12.957, 4.581, -5.399], [-6.478, 3.054, -5.399], [-8.638, 4.581, -5.399], [-2.16, 3.054, -5.399], [-4.319, 4.581, -5.399], [-15.116, 3.054, -5.399], [0.0, 4.581, -5.399], [-8.638, 0.0, -3.239], [-10.797, 1.527, -3.239], [-4.319, 0.0, -3.239], [-6.478, 1.527, -3.239], [0.0, 0.0, -3.239], [-2.16, 1.527, -3.239], [-12.957, 0.0, -3.239], [-15.116, 1.527, -3.239], [-6.478, 3.054, -1.08], [-8.638, 4.581, -1.08], [-2.16, 3.054, -1.08], [-4.319, 4.581, -1.08], [-15.116, 3.054, -1.08], [0.0, 4.581, -1.08], [-10.797, 3.054, -1.08], [-12.957, 4.581, -1.08], [-4.319, 0.0, 1.08], [-6.478, 1.527, 1.08], [0.0, 0.0, 1.08], [-2.16, 1.527, 1.08], [-12.957, 0.0, 1.08], [-15.116, 1.527, 1.08], [-8.638, 0.0, 1.08], [-10.797, 1.527, 1.08], [-2.16, 3.054, 3.239], [-4.319, 4.581, 3.239], [-15.116, 3.054, 3.239], [0.0, 4.581, 3.239], [-10.797, 3.054, 3.239], [-12.957, 4.581, 3.239], [-6.478, 3.054, 3.239], [-8.638, 4.581, 3.239], [0.0, 0.0, 5.399], [-2.16, 1.527, 5.399], [-12.957, 0.0, 5.399], [-15.116, 1.527, 5.399], [-8.638, 0.0, 5.399], [-10.797, 1.527, 5.399], [-4.319, 0.0, 5.399], [-6.478, 1.527, 5.399], [-10.802, 3.067, 7.536], [-15.121, 3.063, 7.539], [-2.164, 3.059, 7.537], [-6.484, 3.061, 7.537], [-12.961, 4.59, 7.575], [-8.642, 4.587, 7.574], [-4.323, 4.578, 7.568], [-0.003, 4.583, 7.572], [-12.967, 0.02, 9.72], [-8.651, 6.108, 9.732], [-0.004, 6.092, 9.735], [-2.173, 1.505, 9.699], [-10.801, 1.548, 9.725], [-6.479, 1.517, 9.707], [-4.332, 6.074, 9.739], [-15.134, 1.54, 9.727], [-2.167, 3.097, 11.791], [-10.804, 3.151, 11.83], [-6.5, 3.102, 11.809], [-15.115, 3.132, 11.839], [-12.967, 4.753, 12.01], [-8.622, 4.741, 12.027], [-4.326, 4.696, 12.027], [-0.03, 4.717, 12.025], [-4.198, 1.202, 13.745], [-11.05, 0.656, 13.892], [-14.571, 0.7, 13.908], [-0.666, 1.082, 13.866], [-7.64, 0.995, 13.954], [-12.841, 3.497, 14.835], [-9.46, 3.833, 14.893], [-2.425, 4.324, 14.831], [-5.987, 4.252, 14.861], [-16.215, 3.978, 14.904], [-12.74, 0.247, 16.92], [-9.242, 0.44, 16.995], [-16.231, 0.574, 17.01], [-5.788, 0.757, 16.993], [-2.389, 0.82, 16.974], [-4.142, 3.79, 17.663], [-0.688, 3.684, 17.734], [-7.605, 3.564, 17.757], [-14.502, 3.453, 17.816], [-11.071, 3.339, 17.817], [-4.116, 1.162, 19.995], [-2.413, 4.337, 20.469], [-7.604, 1.012, 20.061], [-5.838, 4.292, 20.466], [-11.038, 0.882, 20.076], [-9.303, 4.172, 20.527], [-14.426, 0.935, 20.052], [-12.764, 4.148, 20.568], [-0.621, 1.091, 20.042], [-16.233, 4.237, 20.521], [-4.125, 2.678, 22.952], [-2.426, -0.222, 23.359], [-7.557, 2.613, 22.951], [-5.824, -0.238, 23.352], [-11.035, 2.488, 22.923], [-9.281, -0.333, 23.431], [-14.518, 2.524, 22.936], [-12.779, -0.4, 23.508], [-0.722, 2.66, 22.961], [-16.272, -0.274, 23.396]]}, "structure_relaxed_in_r2scan": {"lattice_angstrom": [[0.0, 6.108, 0.0], [-17.276, 0.0, 0.0], [-2.242, 0.442, 45.359]], "species": ["Tl", "Tl", "Tl", "Tl", "Tl", "Tl", "Tl", "Tl", "Tl", "Tl", "Tl", "Tl", "Tl", "Tl", "Tl", "Tl", "Tl", "Tl", "Tl", "Tl", "As", "As", "As", "As", "In", "In", "In", "In", "In", "In", "In", "As", "As", "As", "As", "In", "As", "As", "As", "As", "In", "In", "In", "In", "As", "As", "As", "As", "In", "In", "In", "In", "In", "As", "In", "As", "In", "As", "In", "As", "In", "As", "In", "As", "In", "As", "In", "As", "In", "As", "In", "As", "In", "As", "In", "As", "In", "As", "In", "As", "In", "As", "In", "As", "In", "As", "In", "As", "In", "As", "In", "As", "In", "As", "In", "As", "In", "As", "In", "As", "In", "In", "In", "In", "As", "As", "As", "As", "In", "In", "In", "As", "As", "As", "In", "As", "In", "In", "In", "In", "As", "As", "As", "As", "Tl", "Tl", "Tl", "Tl", "Tl", "Tl", "Tl", "Tl", "Tl", "Tl", "Tl", "Tl", "Tl", "Tl", "Tl", "Tl", "Tl", "Tl", "Tl", "Tl", "Tl", "Tl", "Tl", "Tl", "Tl", "Tl", "Tl", "Tl", "Tl", "Tl", "Tl", "Tl", "Tl", "Tl", "Tl", "Tl", "Tl", "Tl", "Tl", "Tl"], "cartesian_positions_angstrom": [[-10.503, 3.167, -19.762], [-7.107, 3.349, -19.854], [-13.939, 3.6, -19.958], [-3.624, 3.68, -19.986], [-0.149, 3.709, -19.933], [-1.873, 0.754, -19.394], [-5.308, 0.556, -19.3], [-15.672, 0.727, -19.357], [-12.28, 0.376, -19.202], [-8.753, 0.225, -19.124], [-12.307, 3.507, -16.979], [-5.325, 3.842, -17.062], [-8.764, 3.207, -16.858], [-15.707, 4.206, -17.048], [-1.89, 4.297, -17.005], [-10.54, 0.342, -16.031], [-7.033, 0.44, -16.036], [-3.697, 0.965, -16.001], [-13.95, 0.743, -16.053], [-0.101, 1.141, -15.848], [-0.003, 4.704, -14.218], [-4.282, 4.678, -14.216], [-12.991, 4.652, -14.184], [-8.617, 4.662, -14.136], [-2.134, 3.035, -14.026], [-15.148, 3.008, -14.044], [-6.455, 3.007, -14.057], [-10.79, 3.021, -14.045], [-4.313, 6.06, -11.918], [0.006, 6.071, -11.907], [-12.958, 6.058, -11.906], [-2.156, 1.503, -11.854], [-15.111, 1.503, -11.851], [-10.797, 1.494, -11.871], [-6.468, 1.502, -11.865], [-8.629, -0.036, -11.874], [-4.31, 4.565, -9.729], [-12.956, 4.562, -9.722], [0.002, 4.558, -9.729], [-8.633, 4.557, -9.712], [-2.157, 3.033, -9.706], [-15.114, 3.034, -9.704], [-6.468, 3.037, -9.713], [-10.798, 3.036, -9.718], [-15.115, 1.513, -7.546], [-2.157, 1.514, -7.546], [-10.796, 1.519, -7.553], [-6.475, 1.517, -7.551], [0.002, 6.095, -7.569], [-4.317, 6.098, -7.567], [-12.953, 6.1, -7.564], [-8.636, 6.103, -7.561], [-10.797, 3.054, -5.399], [-12.957, 4.581, -5.399], [-6.478, 3.054, -5.399], [-8.638, 4.581, -5.399], [-2.16, 3.054, -5.399], [-4.319, 4.581, -5.399], [-15.116, 3.054, -5.399], [0.0, 4.581, -5.399], [-8.638, 0.0, -3.239], [-10.797, 1.527, -3.239], [-4.319, 0.0, -3.239], [-6.478, 1.527, -3.239], [0.0, 0.0, -3.239], [-2.16, 1.527, -3.239], [-12.957, 0.0, -3.239], [-15.116, 1.527, -3.239], [-6.478, 3.054, -1.08], [-8.638, 4.581, -1.08], [-2.16, 3.054, -1.08], [-4.319, 4.581, -1.08], [-15.116, 3.054, -1.08], [0.0, 4.581, -1.08], [-10.797, 3.054, -1.08], [-12.957, 4.581, -1.08], [-4.319, 0.0, 1.08], [-6.478, 1.527, 1.08], [0.0, 0.0, 1.08], [-2.16, 1.527, 1.08], [-12.957, 0.0, 1.08], [-15.116, 1.527, 1.08], [-8.638, 0.0, 1.08], [-10.797, 1.527, 1.08], [-2.16, 3.054, 3.239], [-4.319, 4.581, 3.239], [-15.116, 3.054, 3.239], [0.0, 4.581, 3.239], [-10.797, 3.054, 3.239], [-12.957, 4.581, 3.239], [-6.478, 3.054, 3.239], [-8.638, 4.581, 3.239], [0.0, 0.0, 5.399], [-2.16, 1.527, 5.399], [-12.957, 0.0, 5.399], [-15.116, 1.527, 5.399], [-8.638, 0.0, 5.399], [-10.797, 1.527, 5.399], [-4.319, 0.0, 5.399], [-6.478, 1.527, 5.399], [-10.801, 3.05, 7.566], [-15.118, 3.052, 7.565], [-2.16, 3.061, 7.554], [-6.488, 3.058, 7.558], [-12.959, 4.582, 7.571], [-8.646, 4.586, 7.573], [-4.324, 4.579, 7.561], [0.0, 4.584, 7.568], [-12.964, -0.034, 9.762], [-8.645, 6.074, 9.771], [-0.005, 6.082, 9.758], [-2.164, 1.524, 9.701], [-10.805, 1.52, 9.735], [-6.49, 1.523, 9.709], [-4.327, 6.093, 9.736], [-15.12, 1.523, 9.729], [-2.197, 3.071, 11.858], [-10.786, 3.091, 11.884], [-6.447, 3.067, 11.871], [-15.151, 3.066, 11.899], [-12.978, 4.69, 12.051], [-8.596, 4.703, 12.071], [-4.318, 4.743, 12.035], [-0.053, 4.709, 12.053], [-4.231, 1.146, 13.757], [-11.156, 0.618, 13.976], [-14.448, 0.655, 14.019], [-0.519, 1.02, 13.842], [-7.834, 0.923, 13.95], [-12.817, 3.54, 14.934], [-9.46, 3.852, 14.969], [-2.41, 4.3, 14.813], [-5.999, 4.227, 14.834], [-16.199, 3.962, 14.916], [-12.713, 0.05, 17.257], [-9.249, 0.26, 17.237], [-16.212, 0.384, 17.172], [-5.807, 0.613, 17.047], [-2.362, 0.711, 17.031], [-4.141, 3.651, 17.596], [-0.713, 3.538, 17.685], [-7.577, 3.343, 17.721], [-14.533, 3.147, 17.824], [-11.04, 3.01, 17.93], [-4.132, 1.196, 19.954], [-2.41, 4.403, 20.314], [-7.626, 1.044, 20.108], [-5.869, 4.342, 20.283], [-11.048, 0.857, 20.342], [-9.324, 4.194, 20.437], [-14.429, 0.945, 20.225], [-12.774, 4.171, 20.541], [-0.635, 1.134, 20.029], [-16.216, 4.257, 20.342], [-4.132, 2.854, 22.79], [-2.44, 0.015, 22.99], [-7.568, 2.747, 22.896], [-5.796, -0.014, 22.937], [-11.044, 2.608, 22.976], [-9.219, -0.157, 23.188], [-14.535, 2.645, 22.963], [-12.826, -0.214, 23.362], [-0.733, 2.84, 22.851], [-16.349, -0.068, 22.978]]}}], "notes_on_the_results": {"notes": ["at electron barriers under 0.11 eV the Fermi level is inside r²SCAN's own conduction band, whose electrons may hold the barrier up", "in cell 2 the thin contact has sheared, changed its structure or lost its order, as most atoms in its middle have left its crystal's sites, and the interface energy includes what that gained"]}, "run_times": ["structure search with the learned potential PET-MAD, 3 runs (104 to 164 atoms): 570 to 828 s each on 16 vCPUs (AMD EPYC).", "r²SCAN relaxation in our DFT code, 2 runs (104 to 146 atoms): 188 to 360 s each on 16 vCPUs (AMD EPYC, Intel Xeon).", "r²SCAN single point in our DFT code (146 atoms): 372 s on 60 vCPUs (AMD EPYC).", "r²SCAN single point in our DFT code (104 atoms): 228 s on 16 vCPUs (AMD EPYC).", "r²SCAN relaxation in our DFT code (164 atoms): 287 s on 60 vCPUs (AMD EPYC).", "r²SCAN single point in our DFT code (164 atoms): 113 s on 60 vCPUs (AMD EPYC)."]}